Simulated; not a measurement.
{"formula": "Hf3Sb", "space_group": "I-4", "property": "orbital make-up of the electronic states", "method": {"name": "r²SCAN, with Löwdin's projections of the states", "program": "our DFT code", "known_error": "In our tests on 61 crystals, our DFT code and VASP agreed within 0.05 eV on a centre and 1 point on a share nine times in ten, but another choice of orbitals often changes a share by 10 to 60% of itself, and typically moves a centre by 0.1 eV, or by 0.3 for an early metal's d and 0.7 for a metal's p."}, "notes": ["Our DFT code projects the states on free atoms' orbitals, made orthogonal by Löwdin's method, and our own script averages over energy, so counts and shares are approximate.", "A shell's centre is the mean energy of the middle 80% of its filled states, over all its element's atoms, and its marks are the means around their 10% and 90% points. Its count includes its share of the bonds, so a formally empty shell has one too.", "Energies are from the Fermi level, and states are counted down to −17 eV. A shell may have gaps between its marks, so its centre is a mean and needn't be a level. Weight in a distant band can pull a mark far out, and the centre too.", "Densities of states are of both spins, and are converged to about 5%, except beside narrow peaks and in dips. Those at the Fermi level are averaged over about 0.1 eV, so beside a steep edge they take in its tail.", "The rest of the states lies in shells that aren't named, such as most elements' outer s, or in no orbital, as between the atoms. Most metals' empty p shells aren't projected on, so their neighbours' counts and shares take in part of that weight.", "These states are calculated without spin–orbit coupling, which would split Hf 5d and Sb 5p."], "caution": "The crystal's structure or ground state is in some doubt; see the notes after the results.", "structure": {"cell": {"a": 11.203, "c": 5.664}, "sites": [["Hf", "8g", 0.0241, 0.1454, 0.2245], ["Hf", "8g", 0.0821, 0.6059, 0.0459], ["Hf", "8g", 0.1854, 0.7152, 0.4886], ["Sb", "8g", 0.034, 0.2093, 0.7229]], "relaxed_in": "r²SCAN", "starting_structure": "a calculated one from the Materials Project"}, "values": {"filled_shells": {"Hf 5d": {"electrons_per_atom": 3.1, "centre_eV": -1.72, "lower_mark_eV": -5.2, "upper_mark_eV": -0.4}, "Sb 5s": {"electrons_per_atom": 1.4, "centre_eV": -10.7, "lower_mark_eV": -11.3, "upper_mark_eV": -8.0}, "Sb 5p": {"electrons_per_atom": 3.6, "centre_eV": -4.11, "lower_mark_eV": -5.8, "upper_mark_eV": -2.0}}, "states_at_the_fermi_level_per_eV_per_atom": 0.55, "mean_states_per_eV_per_atom_in_ranges_from_the_fermi_level": {"−1.5 to 0 eV": 1.04, "−0.3 to 0 eV": 0.56, "0 to 0.3 eV": 0.56, "0 to 1.5 eV": 0.64}, "shares_at_the_fermi_level_percent": {"Hf 5d": 88, "Sb 5p": 3, "the rest": 8}, "states_at_the_fermi_level_per_eV_per_atom_of_its_element": {"Hf 5d": 0.64, "Sb 5s": 0.009, "Sb 5p": 0.068}}, "ground_state": {"method": "r²SCAN", "program": "our DFT code", "energy_above_hull_meV_per_atom": 0, "magnetic_order": "none"}, "notes_on_the_results": {"notes": ["Within 1.5 eV of the Fermi level the density of states, per eV and atom and averaged over about 0.1 eV, is highest (1.53) at −0.95 eV. It stays above half of that from −1.63 to −0.33 eV, which reaches beyond those 1.5 eV. Within 1.5 eV of the Fermi level it is lowest (0.49) at −0.10 eV.", "The remaining notes are on the crystal's structure and ground state.", "Learned potentials relaxed some other structures of this formula and put them higher, and DFT didn't calculate them, so one may still be lower."]}, "run_times": {"this_property": ["Our DFT code, r²SCAN single point with density of states (16 atoms, 7×7×7 k-mesh, 13×13×13 k-mesh for the density of states): 5.5 min on 16 vCPUs (AMD EPYC)."]}}